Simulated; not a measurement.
{"material": "amorphous Hf₂La₂O₇ on GaAs", "family": "amorphous insulators on silicon, germanium and other cubic channels", "design": {"channel": "GaAs", "host": "Hf", "guest": "La", "share": 0.5, "nitrogen": 0}, "what": "one periodic stack of amorphous Hf₂La₂O₇ and GaAs(001), with two interfaces", "formula": "Ga48Hf22La22As40O89", "method": "A stack is periodic, with two abrupt interfaces on GaAs(001), and has no native oxide, interlayer, hydrogen or fixed charge. Both of the channel's faces end in Ga. The insulator has just enough extra anions to take the electrons of the faces' cut bonds. The insulator was melted and quenched between the faces by the learned potential PET-MAD, with every mass set to 25 u, under restraints that keep the channel whole, its back bonds free of anions, the anions apart and the film unpolarised. Then r²SCAN relaxed it for up to about eight steps at one k-point, with the channel's inner planes held, and lined up the two sides by the potentials at their atoms. The insulator's edges are medians over 6 cells of the glass alone, which PET-MAD quenched and r²SCAN relaxed. They are from PBE0 with 1/ε∞ of exact exchange, in one snapshot of PET-MAD's zero-point and 300 K vibrations. The channel's edges are HSE06's at r²SCAN's lattice, with the valence edge raised as spin–orbit coupling raises r²SCAN's. The code is our DFT code, but for the channel's lattice and spin–orbit shift and the glass's ε∞, which are VASP's.", "check_against_measurements": {"summary": "This method failed its check, against internal photoemission from one group on 12 channels and photoemission from seven groups on silicon. Between channels, a change in the insulator's conduction edge over the channel's valence edge was 0.68 eV off (root mean square), where 0.5 was allowed and predicting no change gives 0.70. A change of insulator was 0.69 eV off for electrons, against 0.64, and 0.87 for holes, against 0.92. Without silica, both were about twice as far off as predicting no change. Against internal photoemission, the conduction edges of insulators other than silica lay 0.5 eV too low on silicon, on average, and 0.5 eV too high on germanium. Barriers for holes were 0.7 eV too high on average, and Al₂O₃'s and HfO₂'s on silicon 0.9 to 2.3 eV too high. Nine of the alloy channels weren't compared, SiGe among them. The channel's gap, which the barrier for electrons subtracts, is unchecked, as are the density, the permittivity and the bonds.", "properties": {}}, "caveats": ["The potential feels no long-range field, and it sets where the ions near the interface end up, and so the interface's dipole. Melting eight pairs again in r²SCAN moved their mean barriers by up to 0.7 eV, and the standard errors leave that out.", "A stack has a gap if r²SCAN gives it over 0.3 eV at its one k-point. The others are averaged in, and the mean is unsound if they are the majority.", "By our own rule, a cell is partly crystallised if its cations' strongest Bragg peak is over half a perfect crystal's. Glassy ones have 0.15 to 0.4 of it, and some lie between.", "The hybrid's gaps of these glasses can miss those of real films by about 2 eV either way. Silica's is 9.9 eV against a measured 8.9 (Afanas'ev and Stesmans, 2000)."], "against_photoemission": "This very pair wasn't compared. In the check's AlLaO₃ on GaAs, the insulator's conduction edge over the channel's valence edge is 0.48 eV above one group's measured value, and the barrier for holes is 0.13 eV below what follows from that group's gap of the insulator. This design may miss by another amount.", "this_stack": {"electron_barrier_ev": 1.73, "hole_barrier_ev": 2.804, "r2scan_gap_at_one_k_point_ev": 1.843}, "mean_of_all_stacks": {"electron_barrier_ev": 1.934, "hole_barrier_ev": 2.599, "percent_with_a_gap": 100.0}, "partly_crystallised": false, "strongest_bragg_peak_of_the_cations": 0.369, "mean_atom_of_the_channel_faces": {"bonds_to_insulator_anions": 2.062, "bonds_to_insulator_cations": 0.0, "bonds_along_the_face": 0.0, "share_with_under_four_bonds": 0.0}, "largest_force_left_ev_angstrom": 0.081, "quench_ps": 13.8, "structure_from_learned_potential": {"lattice_angstrom": [[11.336, 0.0, 0.0], [0.0, 11.336, 0.0], [0.0, 0.0, 31.504]], "sites_fractional": [["Ga", 0.0273, 0.0135, 0.4554], ["Ga", 0.2152, 0.2477, 0.4584], ["Ga", 0.0071, 0.5022, 0.4491], ["Ga", 0.2232, 0.7272, 0.446], ["Ga", 0.4972, 0.0086, 0.4376], ["Ga", 0.7256, 0.2112, 0.448], ["Ga", 0.5586, 0.5009, 0.46], ["Ga", 0.7203, 0.7523, 0.4548], ["As", 0.1184, 0.3699, 0.4043], ["As", 0.3569, 0.1386, 0.4071], ["As", 0.1262, 0.8794, 0.4049], ["As", 0.3844, 0.6112, 0.4129], ["As", 0.6322, 0.3681, 0.4057], ["As", 0.8782, 0.1119, 0.4074], ["As", 0.6188, 0.8684, 0.4004], ["As", 0.8676, 0.6327, 0.4107], ["Ga", 0.9943, 0.2452, 0.3603], ["Ga", 0.2505, 0.0022, 0.3596], ["Ga", 0.9956, 0.7503, 0.3616], ["Ga", 0.2528, 0.4992, 0.3625], ["Ga", 0.4947, 0.2516, 0.3608], ["Ga", 0.7506, 0.9966, 0.3595], ["Ga", 0.4906, 0.7384, 0.3605], ["Ga", 0.7535, 0.5034, 0.3612], ["As", 0.125, 0.125, 0.3149], ["As", 0.375, 0.375, 0.3149], ["As", 0.125, 0.625, 0.3149], ["As", 0.375, 0.875, 0.3149], ["As", 0.625, 0.125, 0.3149], ["As", 0.875, 0.375, 0.3149], ["As", 0.625, 0.625, 0.3149], ["As", 0.875, 0.875, 0.3149], ["Ga", 0.0, 0.0, 0.2699], ["Ga", 0.25, 0.25, 0.2699], ["Ga", 0.0, 0.5, 0.2699], ["Ga", 0.25, 0.75, 0.2699], ["Ga", 0.5, 0.0, 0.2699], ["Ga", 0.75, 0.25, 0.2699], ["Ga", 0.5, 0.5, 0.2699], ["Ga", 0.75, 0.75, 0.2699], ["As", 0.125, 0.375, 0.2249], ["As", 0.375, 0.125, 0.2249], ["As", 0.125, 0.875, 0.2249], ["As", 0.375, 0.625, 0.2249], ["As", 0.625, 0.375, 0.2249], ["As", 0.875, 0.125, 0.2249], ["As", 0.625, 0.875, 0.2249], ["As", 0.875, 0.625, 0.2249], ["Ga", 0.0, 0.25, 0.1799], ["Ga", 0.25, 0.0, 0.1799], ["Ga", 0.0, 0.75, 0.1799], ["Ga", 0.25, 0.5, 0.1799], ["Ga", 0.5, 0.25, 0.1799], ["Ga", 0.75, 0.0, 0.1799], ["Ga", 0.5, 0.75, 0.1799], ["Ga", 0.75, 0.5, 0.1799], ["As", 0.125, 0.125, 0.1349], ["As", 0.375, 0.375, 0.1349], ["As", 0.125, 0.625, 0.1349], ["As", 0.375, 0.875, 0.1349], ["As", 0.625, 0.125, 0.1349], ["As", 0.875, 0.375, 0.1349], ["As", 0.625, 0.625, 0.1349], ["As", 0.875, 0.875, 0.1349], ["Ga", 0.0023, 0.9987, 0.0871], ["Ga", 0.2588, 0.2423, 0.0922], ["Ga", 0.0022, 0.4978, 0.0892], ["Ga", 0.2502, 0.7503, 0.0887], ["Ga", 0.5004, 0.0004, 0.0901], ["Ga", 0.7539, 0.2471, 0.0892], ["Ga", 0.4976, 0.5026, 0.0903], ["Ga", 0.7545, 0.7457, 0.0908], ["As", 0.1436, 0.3733, 0.0477], ["As", 0.3729, 0.1189, 0.045], ["As", 0.1304, 0.8728, 0.0416], ["As", 0.3809, 0.6325, 0.0414], ["As", 0.6261, 0.377, 0.0486], ["As", 0.8779, 0.128, 0.0385], ["As", 0.6347, 0.8756, 0.0468], ["As", 0.8765, 0.6226, 0.0435], ["Ga", 0.0325, 0.2479, 0.0011], ["Ga", 0.236, 0.0107, 0.9903], ["Ga", 0.9958, 0.7498, 0.9969], ["Ga", 0.2899, 0.4712, 0.0013], ["Ga", 0.5023, 0.2534, 0.0047], ["Ga", 0.7792, 0.9623, 0.9977], ["Ga", 0.5242, 0.7524, 0.9979], ["Ga", 0.7206, 0.5245, 0.0033], ["O", 0.3509, 0.0661, 0.952], ["O", 0.2021, 0.5679, 0.5843], ["O", 0.4201, 0.582, 0.7851], ["O", 0.4214, 0.6668, 0.5312], ["O", 0.2081, 0.1562, 0.8058], ["O", 0.55, 0.4117, 0.5105], ["La", 0.9602, 0.2677, 0.528], ["O", 0.6945, 0.9685, 0.9473], ["O", 0.9579, 0.9292, 0.8843], ["O", 0.0426, 0.6515, 0.9523], ["Hf", 0.1069, 0.0256, 0.7629], ["O", 0.2444, 0.0977, 0.6356], ["O", 0.1605, 0.3568, 0.879], ["O", 0.8722, 0.223, 0.6661], ["Hf", 0.8778, 0.0228, 0.8309], ["La", 0.3429, 0.7046, 0.6359], ["La", 0.6058, 0.2038, 0.7039], ["O", 0.2769, 0.9715, 0.7638], ["La", 0.6242, 0.964, 0.7922], ["O", 0.1166, 0.6154, 0.4647], ["O", 0.0487, 0.9156, 0.8074], ["O", 0.2374, 0.5009, 0.9465], ["Hf", 0.8474, 0.393, 0.6387], ["O", 0.5274, 0.3534, 0.5922], ["O", 0.9272, 0.4428, 0.8857], ["Hf", 0.6448, 0.9013, 0.6698], ["O", 0.4725, 0.8194, 0.8074], ["Hf", 0.426, 0.4696, 0.7317], ["O", 0.7343, 0.4374, 0.9549], ["O", 0.0928, 0.1499, 0.4795], ["O", 0.4163, 0.6134, 0.8727], ["O", 0.7105, 0.7884, 0.7139], ["Hf", 0.3298, 0.1784, 0.7581], ["O", 0.9839, 0.1407, 0.789], ["O", 0.6397, 0.6295, 0.4809], ["O", 0.6642, 0.5986, 0.7898], ["O", 0.4915, 0.5903, 0.6056], ["O", 0.9238, 0.6969, 0.854], ["O", 0.768, 0.2703, 0.5908], ["O", 0.7233, 0.7941, 0.6198], ["O", 0.8499, 0.7038, 0.552], ["Hf", 0.5204, 0.0149, 0.938], ["La", 0.3267, 0.7642, 0.7472], ["O", 0.9162, 0.697, 0.7516], ["O", 0.4062, 0.3693, 0.9786], ["La", 0.3089, 0.2605, 0.9218], ["O", 0.3, 0.5847, 0.7087], ["O", 0.5255, 0.8816, 0.5633], ["Hf", 0.8694, 0.6905, 0.6181], ["Hf", 0.077, 0.2435, 0.8376], ["O", 0.2201, 0.8263, 0.8638], ["O", 0.4588, 0.838, 0.9533], ["O", 0.9513, 0.0322, 0.5938], ["O", 0.6624, 0.6444, 0.8737], ["La", 0.8245, 0.5358, 0.8338], ["La", 0.5759, 0.271, 0.8261], ["O", 0.453, 0.9344, 0.4885], ["O", 0.7428, 0.5425, 0.6205], ["O", 0.7352, 0.1368, 0.8236], ["O", 0.8304, 0.957, 0.7721], ["La", 0.428, 0.0264, 0.6124], ["La", 0.7978, 0.8026, 0.9052], ["Hf", 0.1217, 0.4353, 0.6165], ["Hf", 0.559, 0.4628, 0.6413], ["Hf", 0.8093, 0.0998, 0.6237], ["Hf", 0.8789, 0.8962, 0.5508], ["O", 0.7475, 0.9093, 0.8491], ["O", 0.6285, 0.0706, 0.6388], ["Hf", 0.3645, 0.8258, 0.5304], ["O", 0.5617, 0.1853, 0.9558], ["O", 0.0031, 0.8041, 0.5902], ["O", 0.2932, 0.8654, 0.5881], ["O", 0.6893, 0.3724, 0.6709], ["O", 0.4016, 0.1626, 0.6994], ["Hf", 0.067, 0.4939, 0.9204], ["O", 0.0014, 0.3508, 0.9569], ["O", 0.1109, 0.1251, 0.9714], ["O", 0.9916, 0.3358, 0.5964], ["O", 0.6078, 0.0064, 0.7215], ["O", 0.1996, 0.781, 0.682], ["Hf", 0.0718, 0.0257, 0.9163], ["Hf", 0.5339, 0.6652, 0.8271], ["Hf", 0.0812, 0.7523, 0.8335], ["O", 0.9784, 0.5449, 0.6284], ["O", 0.2653, 0.3335, 0.5029], ["O", 0.7257, 0.8513, 0.5047], ["La", 0.0965, 0.932, 0.6403], ["O", 0.0381, 0.3741, 0.7973], ["La", 0.0653, 0.6562, 0.5339], ["O", 0.9708, 0.933, 0.5019], ["O", 0.1897, 0.1075, 0.8828], ["O", 0.0318, 0.9543, 0.7133], ["O", 0.7657, 0.2616, 0.5025], ["La", 0.3282, 0.9901, 0.8417], ["O", 0.6907, 0.3907, 0.8695], ["O", 0.6171, 0.6326, 0.9757], ["O", 0.9011, 0.4566, 0.7007], ["O", 0.2143, 0.7912, 0.5013], ["O", 0.4228, 0.3551, 0.8713], ["O", 0.1717, 0.1737, 0.7205], ["La", 0.8204, 0.2943, 0.918], ["O", 0.2636, 0.3325, 0.6069], ["La", 0.069, 0.6196, 0.7104], ["O", 0.5, 0.0348, 0.8777], ["La", 0.561, 0.4958, 0.9162], ["O", 0.4624, 0.1184, 0.7935], ["Hf", 0.612, 0.9897, 0.5223], ["O", 0.4724, 0.8618, 0.6575], ["O", 0.7509, 0.0216, 0.5617], ["La", 0.365, 0.4464, 0.548], ["La", 0.2657, 0.7244, 0.9246], ["O", 0.8198, 0.9718, 0.6703], ["O", 0.6208, 0.0918, 0.4667], ["O", 0.1649, 0.68, 0.7837], ["O", 0.1457, 0.6051, 0.8733], ["Hf", 0.6306, 0.2811, 0.5478], ["Hf", 0.2715, 0.2505, 0.6651], ["O", 0.9817, 0.4567, 0.5056], ["La", 0.733, 0.5841, 0.7224], ["O", 0.9439, 0.7527, 0.6716], ["Hf", 0.8775, 0.8573, 0.7232], ["O", 0.544, 0.5682, 0.6958], ["O", 0.1391, 0.3798, 0.677], ["O", 0.8939, 0.8624, 0.9742], ["O", 0.5373, 0.1349, 0.5508], ["O", 0.1708, 0.9056, 0.9455], ["O", 0.9573, 0.1586, 0.8762], ["O", 0.5616, 0.3521, 0.7553], ["La", 0.627, 0.6834, 0.5567], ["O", 0.3184, 0.3538, 0.7654], ["La", 0.2765, 0.4873, 0.8323], ["La", 0.9947, 0.2894, 0.7293], ["O", 0.4231, 0.3754, 0.6738]]}, "structure_after_r2scan": {"lattice_angstrom": [[11.336, 0.0, 0.0], [0.0, 11.336, 0.0], [0.0, 0.0, 31.504]], "sites_fractional": [["Ga", 0.0286, 0.013, 0.4549], ["Ga", 0.217, 0.2476, 0.4577], ["Ga", 0.0098, 0.504, 0.4474], ["Ga", 0.2257, 0.7298, 0.4441], ["Ga", 0.4982, 0.0099, 0.4359], ["Ga", 0.7258, 0.2131, 0.4464], ["Ga", 0.5594, 0.5039, 0.4587], ["Ga", 0.7237, 0.7546, 0.4536], ["As", 0.12, 0.3698, 0.4033], ["As", 0.3575, 0.1392, 0.4064], ["As", 0.1267, 0.881, 0.4036], ["As", 0.3861, 0.6124, 0.4124], ["As", 0.6316, 0.3694, 0.4047], ["As", 0.8795, 0.1126, 0.407], ["As", 0.6202, 0.8696, 0.3996], ["As", 0.8689, 0.6335, 0.4096], ["Ga", 0.995, 0.2453, 0.3601], ["Ga", 0.2514, 0.0032, 0.3591], ["Ga", 0.9965, 0.7508, 0.3612], ["Ga", 0.2537, 0.4998, 0.3624], ["Ga", 0.4952, 0.2519, 0.3604], ["Ga", 0.7518, 0.9978, 0.3593], ["Ga", 0.4917, 0.739, 0.3602], ["Ga", 0.7537, 0.5035, 0.3609], ["As", 0.125, 0.125, 0.3149], ["As", 0.375, 0.375, 0.3149], ["As", 0.125, 0.625, 0.3149], ["As", 0.375, 0.875, 0.3149], ["As", 0.625, 0.125, 0.3149], ["As", 0.875, 0.375, 0.3149], ["As", 0.625, 0.625, 0.3149], ["As", 0.875, 0.875, 0.3149], ["Ga", 0.0, 0.0, 0.2699], ["Ga", 0.25, 0.25, 0.2699], ["Ga", 0.0, 0.5, 0.2699], ["Ga", 0.25, 0.75, 0.2699], ["Ga", 0.5, 0.0, 0.2699], ["Ga", 0.75, 0.25, 0.2699], ["Ga", 0.5, 0.5, 0.2699], ["Ga", 0.75, 0.75, 0.2699], ["As", 0.125, 0.375, 0.2249], ["As", 0.375, 0.125, 0.2249], ["As", 0.125, 0.875, 0.2249], ["As", 0.375, 0.625, 0.2249], ["As", 0.625, 0.375, 0.2249], ["As", 0.875, 0.125, 0.2249], ["As", 0.625, 0.875, 0.2249], ["As", 0.875, 0.625, 0.2249], ["Ga", 0.0, 0.25, 0.1799], ["Ga", 0.25, 0.0, 0.1799], ["Ga", 0.0, 0.75, 0.1799], ["Ga", 0.25, 0.5, 0.1799], ["Ga", 0.5, 0.25, 0.1799], ["Ga", 0.75, 0.0, 0.1799], ["Ga", 0.5, 0.75, 0.1799], ["Ga", 0.75, 0.5, 0.1799], ["As", 0.125, 0.125, 0.1349], ["As", 0.375, 0.375, 0.1349], ["As", 0.125, 0.625, 0.1349], ["As", 0.375, 0.875, 0.1349], ["As", 0.625, 0.125, 0.1349], ["As", 0.875, 0.375, 0.1349], ["As", 0.625, 0.625, 0.1349], ["As", 0.875, 0.875, 0.1349], ["Ga", 0.0007, 0.0005, 0.0869], ["Ga", 0.2559, 0.2451, 0.0913], ["Ga", 0.001, 0.4993, 0.0889], ["Ga", 0.2479, 0.7525, 0.0887], ["Ga", 0.4985, 0.002, 0.09], ["Ga", 0.753, 0.2479, 0.0892], ["Ga", 0.4972, 0.5025, 0.0904], ["Ga", 0.7538, 0.7461, 0.0906], ["As", 0.1416, 0.3778, 0.0463], ["As", 0.3718, 0.1213, 0.044], ["As", 0.1274, 0.8747, 0.041], ["As", 0.3798, 0.6343, 0.0424], ["As", 0.6258, 0.3781, 0.0481], ["As", 0.8764, 0.1304, 0.0381], ["As", 0.6319, 0.8768, 0.0475], ["As", 0.8746, 0.6228, 0.0429], ["Ga", 0.0269, 0.2554, 0.9997], ["Ga", 0.2326, 0.0145, 0.99], ["Ga", 0.9924, 0.7522, 0.9963], ["Ga", 0.289, 0.4772, 0.0005], ["Ga", 0.5005, 0.2584, 0.0035], ["Ga", 0.7745, 0.9653, 0.9987], ["Ga", 0.5203, 0.7552, 0.9985], ["Ga", 0.7165, 0.5273, 0.0023], ["O", 0.3423, 0.0684, 0.9496], ["O", 0.2024, 0.5722, 0.581], ["O", 0.419, 0.5869, 0.7833], ["O", 0.4243, 0.6696, 0.5276], ["O", 0.2134, 0.1589, 0.8032], ["O", 0.5536, 0.4152, 0.509], ["La", 0.9599, 0.2703, 0.5257], ["O", 0.6855, 0.974, 0.9491], ["O", 0.9441, 0.9542, 0.8876], ["O", 0.0438, 0.6562, 0.9517], ["Hf", 0.1047, 0.0297, 0.7627], ["O", 0.2436, 0.1029, 0.6326], ["O", 0.1619, 0.364, 0.8789], ["O", 0.8768, 0.2295, 0.6639], ["Hf", 0.8748, 0.037, 0.8309], ["La", 0.3496, 0.7101, 0.6341], ["La", 0.6072, 0.2097, 0.7011], ["O", 0.2778, 0.9773, 0.7615], ["La", 0.6248, 0.9739, 0.7913], ["O", 0.1182, 0.6187, 0.4617], ["O", 0.0549, 0.9285, 0.8108], ["O", 0.2388, 0.5089, 0.9455], ["Hf", 0.8511, 0.3983, 0.6369], ["O", 0.5284, 0.3557, 0.5904], ["O", 0.9287, 0.4564, 0.8824], ["Hf", 0.6511, 0.9076, 0.6669], ["O", 0.4697, 0.8283, 0.8051], ["Hf", 0.4275, 0.4759, 0.7292], ["O", 0.7272, 0.4405, 0.9536], ["O", 0.0942, 0.1498, 0.4785], ["O", 0.4118, 0.6209, 0.8717], ["O", 0.7128, 0.7883, 0.7094], ["Hf", 0.333, 0.172, 0.7545], ["O", 0.9865, 0.1514, 0.7871], ["O", 0.6436, 0.6308, 0.4785], ["O", 0.6599, 0.6136, 0.7892], ["O", 0.4937, 0.5928, 0.6021], ["O", 0.9241, 0.7197, 0.8545], ["O", 0.7713, 0.2762, 0.5884], ["O", 0.7323, 0.8063, 0.6148], ["O", 0.8559, 0.7031, 0.5501], ["Hf", 0.5124, 0.0171, 0.9374], ["La", 0.3256, 0.7706, 0.7449], ["O", 0.9133, 0.6977, 0.7508], ["O", 0.4065, 0.3772, 0.978], ["La", 0.3142, 0.2672, 0.9209], ["O", 0.2971, 0.586, 0.7073], ["O", 0.5281, 0.8827, 0.5609], ["Hf", 0.873, 0.6953, 0.6166], ["Hf", 0.0858, 0.248, 0.8363], ["O", 0.2219, 0.832, 0.8636], ["O", 0.4508, 0.8408, 0.9545], ["O", 0.9536, 0.0372, 0.5914], ["O", 0.6574, 0.661, 0.8731], ["La", 0.8175, 0.5626, 0.8344], ["La", 0.575, 0.2926, 0.8201], ["O", 0.4544, 0.9362, 0.4864], ["O", 0.7454, 0.5495, 0.6189], ["O", 0.7341, 0.1505, 0.8202], ["O", 0.8357, 0.958, 0.7726], ["La", 0.4287, 0.03, 0.6101], ["La", 0.7913, 0.8192, 0.9057], ["Hf", 0.1245, 0.4406, 0.614], ["Hf", 0.5604, 0.4669, 0.6387], ["Hf", 0.8135, 0.1058, 0.6216], ["Hf", 0.8793, 0.8998, 0.5499], ["O", 0.7431, 0.9267, 0.849], ["O", 0.6328, 0.0765, 0.6362], ["Hf", 0.3672, 0.8282, 0.5282], ["O", 0.5476, 0.1902, 0.9528], ["O", 0.005, 0.8082, 0.5893], ["O", 0.297, 0.8678, 0.5864], ["O", 0.6914, 0.3772, 0.6676], ["O", 0.4042, 0.1621, 0.695], ["Hf", 0.0672, 0.4994, 0.9193], ["O", 0.9977, 0.3587, 0.955], ["O", 0.1068, 0.1327, 0.9707], ["O", 0.9947, 0.3426, 0.5934], ["O", 0.6197, 0.0127, 0.7189], ["O", 0.2049, 0.7863, 0.6795], ["Hf", 0.073, 0.0363, 0.9165], ["Hf", 0.5269, 0.6747, 0.8262], ["Hf", 0.0846, 0.7588, 0.8328], ["O", 0.9819, 0.549, 0.6286], ["O", 0.2698, 0.3347, 0.5012], ["O", 0.7277, 0.8529, 0.5036], ["La", 0.0963, 0.9363, 0.6396], ["O", 0.0709, 0.3812, 0.7944], ["La", 0.0662, 0.6634, 0.5311], ["O", 0.9733, 0.9284, 0.5007], ["O", 0.187, 0.1191, 0.8806], ["O", 0.035, 0.9495, 0.7143], ["O", 0.7654, 0.2644, 0.5004], ["La", 0.3256, 0.9945, 0.8406], ["O", 0.6865, 0.4066, 0.8664], ["O", 0.6142, 0.6373, 0.9754], ["O", 0.8997, 0.4603, 0.7002], ["O", 0.2167, 0.7962, 0.4988], ["O", 0.423, 0.3615, 0.8688], ["O", 0.1729, 0.1757, 0.7175], ["La", 0.8202, 0.3071, 0.913], ["O", 0.2662, 0.3382, 0.6051], ["La", 0.0684, 0.6233, 0.708], ["O", 0.4955, 0.0293, 0.8769], ["La", 0.5568, 0.5047, 0.9152], ["O", 0.473, 0.1272, 0.7889], ["Hf", 0.614, 0.9924, 0.5205], ["O", 0.4784, 0.8677, 0.6554], ["O", 0.7539, 0.0297, 0.5585], ["La", 0.368, 0.4506, 0.546], ["La", 0.2637, 0.7285, 0.9248], ["O", 0.827, 0.9772, 0.6681], ["O", 0.6226, 0.0925, 0.4643], ["O", 0.164, 0.6901, 0.7817], ["O", 0.1425, 0.6116, 0.8712], ["Hf", 0.632, 0.2829, 0.5464], ["Hf", 0.2718, 0.2538, 0.6626], ["O", 0.9846, 0.459, 0.5035], ["La", 0.7281, 0.5802, 0.7219], ["O", 0.9473, 0.7574, 0.6705], ["Hf", 0.8765, 0.8579, 0.7226], ["O", 0.5403, 0.5775, 0.6916], ["O", 0.14, 0.3845, 0.6748], ["O", 0.8852, 0.8619, 0.9753], ["O", 0.5378, 0.1367, 0.5487], ["O", 0.164, 0.9111, 0.9448], ["O", 0.9555, 0.1758, 0.8726], ["O", 0.5831, 0.3784, 0.7506], ["La", 0.6312, 0.6861, 0.5541], ["O", 0.3393, 0.3478, 0.7632], ["La", 0.2704, 0.4914, 0.8295], ["La", 0.0025, 0.2985, 0.7284], ["O", 0.4269, 0.3781, 0.6722]]}, "definitions": "The barrier for holes is the channel's valence edge less the insulator's, and that for electrons is the insulator's conduction edge less the channel's. By our own rule, the glass's valence edge passes over one filled level for every 20 anions, which in oxides usually puts it 0.2 to 0.7 eV under the highest, and with nitrogen can put it further. Its conduction edge passes over up to as many empty levels that are spread over fewer than ten atoms.", "run_times": ["r²SCAN and HSE06 on the channel's crystal in our DFT code (8 atoms): 46 s on 16 vCPUs (Intel Xeon).", "melt, quench and vibrations of the glass with PET-MAD, 6 runs (99 atoms): 818 to 2,254 s each on 4 vCPUs (AMD EPYC, Intel Xeon).", "r²SCAN relaxation of the glass in our DFT code, 6 runs (99 atoms): 129 to 934 s each on 16 vCPUs (AMD EPYC, Intel Xeon).", "levels of the glass in our DFT code, once with HSE06 and twice with dielectric-dependent PBE0, 6 runs (99 atoms): 466 to 1,230 s each on 16 vCPUs (AMD EPYC, Intel Xeon).", "melt and quench of the insulator on the channel with PET-MAD, 10 runs (221 atoms): 683 to 1,491 s each on 16 vCPUs (AMD EPYC, Intel Xeon).", "r²SCAN relaxation of the stack in our DFT code, 10 runs (221 atoms): 325 to 814 s each on 16 vCPUs (AMD EPYC, Intel Xeon)."]}